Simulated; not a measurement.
{"material": "amorphous Zn₄₆Ga₂₃In₁₇W₁₄ oxide", "nominal_atomic_percent": {"Ga": 9.27, "In": 6.85, "O": 59.68, "W": 5.65, "Zn": 18.55}, "how_its_cells_were_made": "The learned potential PET-MAD-S 1.6 cooled 6 melts of about 100 atoms (starting temperature 2900 to 3500 K) at 63 to 78 K/ps, with its pressure corrected to DFT's, to 45% of their starting temperature, and then to 300 K in a few ps. VASP, in r²SCAN+rVV10 without spin, then relaxed each glass's atoms and volume at 0 K. Springs kept the hot anions from pairing. So fast a quench leaves more disorder than a real glass has, and the composition may really crystallise or unmix.", "cell": "Number 4 of 6. One cell's values scatter about the glass's.", "atoms_in_the_cell": {"Ga": 10, "In": 6, "O": 61, "W": 6, "Zn": 19}, "structure": {"method": "A learned potential's quench, last relaxed in r²SCAN+rVV10 by our DFT code.", "cubic_cell_side_angstrom": 10.937, "positions_angstrom": {"Ga": [[1.7, 9.16, 5.17], [4.41, 1.48, 1.88], [2.93, 4.56, 1.17], [4.65, 6.11, 3.75], [10.79, 1.59, 7.66], [3.02, 9.9, 2.49], [2.32, 3.03, 3.8], [0.6, 3.58, 9.98], [8.51, 3.67, 0.47], [2.76, 6.95, 6.33]], "In": [[7.81, 10.54, 8.24], [10.71, 4.17, 3.8], [5.48, 5.03, 6.44], [6.88, 3.51, 3.22], [5.33, 9.8, 10.18], [3.48, 5.26, 9.18]], "O": [[4.37, 6.64, 5.5], [10.05, 4.4, 10.7], [8.12, 0.14, 6.29], [8.89, 3.09, 4.01], [1.79, 4.91, 10.53], [4.56, 0.45, 6.54], [7.45, 5.65, 7.03], [7.11, 10.59, 1.93], [8.8, 1.86, 0.9], [9.11, 0.35, 4.03], [2.61, 0.52, 1.54], [7.4, 10.49, 10.25], [3.25, 5.91, 2.56], [6.23, 9.12, 8.09], [4.45, 8.84, 1.8], [5.08, 6.1, 8.19], [3.9, 2.24, 3.6], [6.04, 2.52, 1.63], [5.62, 4.66, 4.35], [9.84, 10.19, 0.76], [6.71, 1.77, 4.5], [5.96, 7.94, 10.7], [0.06, 9.84, 5.3], [0.71, 1.98, 3.52], [3.64, 9.34, 9.04], [7.86, 2.87, 6.7], [0.98, 8.24, 8.46], [2.83, 8.86, 6.72], [2.73, 10.33, 4.27], [8.87, 7.97, 5.94], [0.61, 3.21, 8.18], [3.18, 1.02, 8.69], [3.59, 2.86, 0.72], [6.33, 9.25, 4.45], [10.26, 1.88, 5.96], [6.24, 1.35, 8.42], [1.56, 3.8, 2.2], [8.14, 5.9, 4.37], [9.57, 9.34, 8.46], [1.61, 4.18, 4.97], [8.35, 7.45, 9.84], [10.76, 5.95, 2.66], [0.99, 0.11, 7.65], [1.38, 10.15, 10.25], [10.86, 7.49, 10.72], [7.9, 4.73, 1.82], [5.87, 7.09, 2.78], [7.21, 3.56, 10.12], [4.54, 3.11, 6.53], [4.91, 0.66, 0.1], [9.93, 6.41, 7.9], [1.66, 8.63, 2.22], [4.43, 3.32, 9.06], [0.78, 1.89, 10.7], [10.25, 5.09, 5.77], [7.87, 8.34, 2.15], [9.31, 1.31, 8.78], [4.9, 10.85, 2.96], [2.27, 5.7, 7.54], [4.4, 5.34, 0.17], [1.61, 7.33, 4.95]], "W": [[6.14, 9.22, 2.73], [1.9, 9.77, 8.6], [4.6, 1.87, 7.85], [8.8, 6.19, 5.97], [9.98, 7.71, 9.08], [8.31, 1.77, 5.34]], "Zn": [[6.9, 1.11, 0.49], [1.14, 1.86, 1.66], [0.49, 9.15, 0.87], [4.85, 7.01, 1.01], [0.95, 4.49, 6.76], [10.0, 0.82, 10.55], [7.83, 2.72, 8.58], [0.17, 0.62, 4.63], [9.08, 9.67, 5.18], [4.38, 0.66, 4.67], [4.68, 9.47, 7.05], [6.42, 7.25, 8.93], [2.89, 1.26, 10.59], [1.53, 6.85, 3.07], [8.16, 8.99, 0.34], [8.98, 0.3, 2.19], [10.9, 5.8, 0.79], [7.86, 6.49, 2.5], [5.39, 3.54, 10.87]]}}, "density": {"method": "The volume that VASP's r²SCAN+rVV10 gave after the learned potential's quench.", "known_error": "It was 4% from the measured density (root mean square) in 45 oxide glasses and dense films.", "g_per_cm3": 5.98}, "thermal_conductivity": {"method": "Calculated by the harmonic theory of Allen and Feldman, in r²SCAN+rVV10 without spin, by our plane-wave PAW DFT code. That relaxed the cell's atoms again at its volume, to 0.003 eV/Å, and found its force constants by perturbation theory, at 500 eV and Γ. They were interpolated to 4×4×4 wavevectors, with the long-ranged forces of the Born charges. A mode's diffusivity sums its couplings to the others by the heat flux, and we gave that sum's delta function a Gaussian's standard deviation of 0.96 meV, which is four spacings of the lower half of the modes. The modes have Bose–Einstein statistics, and the structure is frozen at every temperature. Anharmonicity, the long free paths of sound waves, any electrons' heat and a film's interfaces are left out.", "known_error": "It usually reads low, and it failed its check on films. For about 55 bulk oxide glasses at room temperature, it gave a median 0.8 of the measured value, and 0.65 to 1.1 for eight in ten. About a quarter of those were measured as diffusivities, which we multiplied by our own heat capacities. For 19 oxide and nitride films the median was 0.8 too, but that range was 0.5 to 1.6, and it predicted the changes between one laboratory's films no better than assuming none. In–Zn and In–Ga–Zn oxides read 0.45 to 0.75, and no oxide of Hf or Zr could be checked. Other temperatures are nearly unchecked, and the cold values can be much lower still, as Si₃N₄'s was at 100 K.", "at_300_k_w_per_m_k": 0.641, "along_x_y_and_z_at_300_k_w_per_m_k": [0.596, 0.616, 0.711], "by_temperature_w_per_m_k": {"100 K": 0.375, "150 K": 0.484, "200 K": 0.556, "250 K": 0.606, "300 K": 0.641, "400 K": 0.685, "500 K": 0.709, "600 K": 0.724}}, "dielectric_response": {"method": "Perturbation theory in r²SCAN+rVV10 by our DFT code, on a shifted 2×2×2 mesh, with the ions' part from the harmonic modes at Γ. One soft mode can dominate that part in a cell.", "known_error": "These weren't themselves checked against measurements. In 356 oxide cells both constants were a median 2% above those of a method in VASP, whose static constant erred by about 25% against measured oxides. That one was 1.6 to 1.8 times too high for five of nine films with much La or Zr, and only 0.4 to 0.6 of the four highest measured constants, those of Nb₂O₅, SrTa₂O₆, LaLuO₃ and a bismuth borate.", "electronic_dielectric_constant": 3.94, "static_dielectric_constant": 12.9, "mean_born_charges_e": {"Ga": 2.88, "In": 3.32, "O": -2.02, "W": 5.47, "Zn": 2.18}}, "run_times": ["r²SCAN+rVV10 relaxation, perturbation theory with a field and Allen–Feldman sums in our DFT code (102 atoms): 748 s on 16 vCPUs (AMD EPYC)."]}